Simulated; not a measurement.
{"formula": "Bi3AsSe3", "space_group": "P2_1/m", "property": "large polarons", "method": {"name": "r²SCAN+rVV10, by Fröhlich's model and Feynman's solution of it, from the band masses, the Born charges and the vibrations at Γ, with the response to a field in r²SCAN", "program": "dft", "known_error": "In our tests on six simple semiconductors and halides, the electrons' coupling lay within 20% of the value that follows from measurements in five (listed by Devreese, arXiv:cond-mat/0004497) and was half of it in CuCl (whose measured phonon we took from memory), and holes, edges of d or f bands and compounds of Pb, Bi or Po weren't tested."}, "notes": ["Spin–orbit coupling is left out. Where an edge is made of the levels of Bi or As or Se, other than s levels, it can change that carrier's mass severalfold, and the other values change with the mass.", "Masses are in electron masses, at the polar phonons' energy from each band edge, and α is the Fröhlich coupling. The model leaves out short-range forces, which can trap a carrier whatever its α.", "Here k is in the reciprocal vectors of the cell that is given.", "The remaining notes are on the crystal's structure and ground state.", "Without spin–orbit coupling, the gap in r²SCAN+rVV10 of a compound of Pb, Bi or Po can be far wider than the real one, as it is in PbTe and Bi₂Te₃.", "With spin–orbit coupling a gap in r²SCAN+rVV10 is usually too narrow, so it needn't be nearer the real one than the gap without."], "caution": "Some of these results are doubtful; see the notes after them.", "values": {"electron_frohlich_coupling": null, "electron_polaron_binding_meV": null, "electron_polaron_mass_m_e": null, "hole_frohlich_coupling": null, "hole_polaron_binding_meV": null, "hole_polaron_mass_m_e": null, "mean_longitudinal_polar_phonon_meV": null}, "structure": {"cell": {"a": 8.431, "b": 4.177, "c": 11.841, "beta": 93.71}, "sites": [["Bi", "2e", 0.1283, 0.25, 0.3645], ["Bi", "2e", 0.1584, 0.25, 0.881], ["Bi", "2e", 0.6295, 0.25, 0.3508], ["As", "2e", 0.1361, 0.25, 0.6317], ["Se", "2e", 0.0947, 0.25, 0.1315], ["Se", "2e", 0.6019, 0.25, 0.1188], ["Se", "2e", 0.6404, 0.25, 0.6198]], "relaxed_in": "r²SCAN+rVV10", "starting_structure": "a calculated one from the Alexandria database"}, "ground_state": {"method": "r²SCAN+rVV10", "program": "dft", "energy_above_hull_meV_per_atom": 59, "magnetic_order": "none"}, "notes_on_the_results": {"notes": ["A polar vibration is so soft that the coupling depends on small errors in the forces. The lowest polar one lies at 7 cm⁻¹, and its kinetic energy is 53% Bi, 31% Se and 16% As. Adding (2.5 meV)² to the square of each vibration's energy changes the coupling by more than our limit of 8%.", "ε∞ is 29.85 and ε₀ is too large to be sure of, and 1/ε∞ − 1/ε₀, as a mean over directions, is 0.0325. The longitudinal polar modes that screen most lie between 5 and 22 meV. One mean stands for them only roughly. Of all this, only ε∞ counts as a value.", "Electrons, at a point near k = (0.08, 0, −0.31): the conductivity mass is 0.13, and α uses ⟨√m⟩² = 0.16. Summed over the polar modes, α is 0.43, and with a mean phonon of 14 meV the length √(ħ/2mω) is 40.8 Å. The polaron is bound by 6.1 meV, and its mass is 0.15. With the band's anisotropy, the coupling is taken to add to the polaron's mass as α = 0.53 would in a round band. By direction and band, the masses run from about 0.080 to 0.86 or more, so one mass stands for them only roughly. None of these numbers for the electrons counts as a value, since they rest on that soft vibration, and since in r²SCAN+rVV10 another valley at a point near k = (0, 0.47, 0), or a flat stretch of the band, lies within 0.05 eV of their edge, and the model leaves that out.", "Holes, at a point near k = (0.08, 0, −0.08): the conductivity mass is 0.13, and α uses ⟨√m⟩² = 0.15. Summed over the polar modes, α is 0.42, and with a mean phonon of 14 meV the length √(ħ/2mω) is 42.1 Å. The polaron is bound by 6.0 meV, and its mass is 0.14. With the band's anisotropy, the coupling is taken to add to the polaron's mass as α = 0.49 would in a round band. By direction and band, the masses run from about 0.065 to 0.40 or more, so one mass stands for them only roughly. None of these numbers for the holes counts as a value, since they rest on that soft vibration.", "The lowest vibration at Γ, at 7 cm⁻¹, is too near zero to tell whether the crystal would distort.", "With so narrow a calculated gap, ε∞ and a light band's mass can be far off, and the polarons' values with them."]}, "run_times": {"this_property": ["r²SCAN+rVV10 finite-difference Γ-point phonons with their ground state, 2 runs (14 atoms): 15 s (100 k-points) and 39 s (378 k-points) on one H100 GPU.", "r²SCAN DFPT permittivity and Born charges with their ground state (14 atoms, 100 k-points, 800-point k-mesh for the density and further k-points of its own for the field's response): 15 s on one H100 GPU.", "r²SCAN+rVV10 single point with band energies (14 atoms, 60 k-points, bands at 197 k-points): 4 s on one H100 GPU.", "r²SCAN+rVV10 single point with band energies, 7 runs (14 atoms, 60 k-points): from 26 s (bands at 9 k-points) to 75 s (bands at 197 k-points) on 4 vCPUs, summing to 4.9 min.", "r²SCAN+rVV10 single point with band energies, 2 runs (14 atoms, 60 k-points): 6 s (bands at 1 k-point) and 7 s (bands at 15 k-points) on 16 vCPUs (AMD EPYC).", "Together these used 23 vCPU-minutes and 74 s of an H100."]}}